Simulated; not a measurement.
{"formula": "Mg2MnTaN4", "space_group": "P2/m", "property": "optical response and colour of a metal", "method": {"name": "r²SCAN", "program": "dft", "known_error": "In our tests on 21 metals, its reflectance near 633 nm missed the measured one by 4 percentage points in the median, but by 19 to 28 in copper, TiN and AuAl₂, and in an earlier test by 38 in VN."}, "notes": ["The spectrum is that of independent particles, without local fields or spin–orbit coupling. The free electrons' damping isn't calculated, but taken as 0.1 eV. The transitions between bands are smeared by 0.1 eV, and their lifetimes, which would smooth peaks and dips, are left out.", "A reflectance is a flat surface's at normal incidence, and the colour is that of its mirror reflection in daylight. They and ε are means over polarisations. The film is free-standing and has that mean ε, and the sunlight is AM1.5G. The sphere is far smaller than the wavelength, and a value for a range is a mean over photon energy.", "These are the figures of the magnetic order that is given, and can change much with that order. The plasma energy and colour can be far off if the moments are false.", "The lowest plasmon is taken as the first energy at which ε₁ rises through zero with an ε₂ under 2, or under 5 if that zero is sharp. The strongest peak of energy loss can lie far higher. Over 8 eV ε₁ often grazes zero, so the plasmon can be many eV wide, and another zero could have counted. Its energy hasn't been tested against measurement.", "The remaining notes are on the crystal's structure and ground state.", "r²SCAN can give a metal moments that are too large, or that the real one lacks, and can choose the wrong order."], "caution": "The crystal's structure or ground state is in some doubt; see the notes after the results.", "values": {"unscreened_plasma_energy_of_free_electrons_eV": 2.25, "least_unscreened_plasma_energy_over_polarisations_eV": 1.71, "polarisation_of_plasmon_and_onset": "in the direction in which the crystal conducts best", "lowest_plasmon_eV": 21.87, "interband_onset_eV": null, "reflectance_percent": {"450 nm": 33, "550 nm": 29, "633 nm": 27, "650 nm": 26}, "permittivity_at_633_nm": {"ε1": 9.3, "ε2": 2.6}, "interband_ε2": {"0.5 eV": 4.4, "0.75 eV": 2.7, "1 eV": 3.5, "1.25 eV": 3.7, "1.5 eV": 1.6, "2 eV": 2.7, "3 eV": 9.6, "5 eV": 5.2}, "colour_CIELAB": {"L*": 61, "a*": -1, "b*": -6, "C*": 6}, "sunlight_absorbed_by_an_opaque_piece_percent": 72, "daylight_through_a_10_nm_film_percent": 59, "width_of_hyperbolic_range_eV": 0.15, "absorption_of_a_small_sphere_in_water_um2_per_um3": {"400 to 700 nm": 6.6, "700 to 1350 nm": 4.0}, "mean_interband_ε2_from_800_to_2500_nm": 3.1}, "structure": {"cell": {"a": 5.205, "b": 3.095, "c": 5.287, "beta": 107.7}, "sites": [["Mg", "1a", 0, 0, 0], ["Mg", "1e", 0.5, 0.5, 0], ["Mn", "1f", 0, 0.5, 0.5], ["Ta", "1g", 0.5, 0, 0.5], ["N", "2m", 0.2537, 0, 0.7401], ["N", "2n", 0.2539, 0.5, 0.273]], "relaxed_in": "r²SCAN", "starting_structure": "a calculated one from the Alexandria database"}, "ground_state": {"method": "r²SCAN", "program": "dft", "energy_above_hull_meV_per_atom": 64, "magnetic_order": "ferromagnetic"}, "notes_on_the_results": {"notes": ["The free electrons' plasma energy is 2.25 eV (2.6 along b, 2.3 perpendicular to the bc plane and 1.7 along c). The plasmon is given for light polarised in the direction in which the crystal conducts best. That polarisation's ε₁ first rises through zero at 0.93 eV, but with an ε₂ of 2.2 that is too damped to count as a plasmon. With such a loss a zero counts only if its width is under a fifth of its energy, and this one's width is 0.20 eV, which depends on the assumed damping. The lowest zero that is sharp, or has little loss, is the plasmon at 21.87 eV.", "Up to 8 eV, the mean ε₂ of the transitions between bands has local peaks of 3.8 at 1.2 eV, 10 at 3.1 eV and 6.5 at 4.5 eV. For light polarised in the direction in which the crystal conducts best, the ε₂ of the transitions between bands is already over 1 at 0.3 eV, the lowest energy that is looked at, so no onset is given. A clear window, in which it stays under 1 just above the plasmon, is looked for only where the plasmon lies under 5 eV.", "At 633 nm, depending on the polarisation, the reflectance runs from 23 to 29%, a contrast of 6 points.", "Between 0.5 and 5 eV, a small sphere of it in water absorbs with its most prominent peak at 0.80 eV, where its cross-section for each volume is 16 μm² per μm³ and ε is −3.5 + 2.8i for the polarisation that absorbs most. By 5 eV that cross-section has risen further, to 32. The sphere's plasmon needs ε₁ near −3.5 and a small ε₂.", "From 0.67 eV to 0.82 eV the crystal is hyperbolic: ε₁ is negative for one polarisation and positive for another, and in both larger in size than ε₂. The loss matters least at 0.78 eV, where ε is −4.1 + 2.9i along b and 6.9 + 5.0i at 34° from c. Its lower end is set by the positive ε₁, and just beyond it ε is 4.4 + 4.4i at 27° from c. Its upper end is set by the negative ε₁, and just beyond it ε is −2.5 + 2.6i along b.", "The remaining notes are on the crystal's structure and ground state.", "Without a U, r²SCAN may turn an insulating nitride with moments into a metal: in our tests HSE06 opened a gap of over 0.3 eV in 12 of 40 such metals."]}, "run_times": {"this_property": ["r²SCAN single point with independent-particle optics (8 atoms, 1,024 k-points, 75 bands, k·p interpolation between the k-points, spin-polarised): 44 s on 16 vCPUs (AMD EPYC)."]}}